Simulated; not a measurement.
{"formula": "CaAl4O7", "space_group": "C2/c", "property": "core-level binding energy in X-ray photoemission", "of": {"line": "Ca 2p3/2"}, "method": {"name": "HSE06 without the valence electrons' spin–orbit coupling, with a core electron taken out of one atom in a supercell of 48 atoms, and the valence electrons relaxed (ΔSCF)", "program": "dft", "known_error": "In our tests without moments, this calculation in HSE06 missed 25 measured lines of B to Ti by 0.45 eV on average, mostly on the low side."}, "notes": ["The hole leaves the supercell charged. The DFT code adds 0.91 eV for its periodic images, with the electrons' permittivity of 2.6 to 2.8 that it gives in r²SCAN.", "Counted from the valence band's top, an energy tells as much of that top as of the atom's charge, and a spectrum that is counted from the Fermi level would lie higher.", "The energies are the calculation's own, with no measured line to set their scale. In the supercell, the DFT code's search for a lower state of the electrons was off. Satellites, vibrations and surfaces are left out.", "The remaining notes are on the crystal's structure and ground state.", "The gap in r²SCAN is typically 20 to 30% too narrow, by our tests."], "structure": {"cell": {"a": 12.856, "b": 8.875, "c": 5.449, "beta": 106.51}, "sites": [["Ca", "4e", 0, 0.1937, 0.25], ["Al", "8f", 0.1204, 0.4405, 0.7443], ["Al", "8f", 0.1632, 0.0861, 0.8038], ["O", "4e", 0, 0.468, 0.25], ["O", "8f", 0.1153, 0.0533, 0.0689], ["O", "8f", 0.1185, 0.2549, 0.6488], ["O", "8f", 0.1929, 0.4435, 0.0809]], "relaxed_in": "r²SCAN", "starting_structure": "a measured one from the Crystallography Open Database"}, "values": {"binding_energy_from_the_valence_band_top_eV": 343.32, "counted_from": "the valence band's top"}, "ground_state": {"method": "r²SCAN", "program": "dft", "energy_above_hull_meV_per_atom": 2, "magnetic_order": "none"}, "notes_on_the_results": {"notes": ["The same calculation in plain r²SCAN gives 346.60 eV. Part of that difference is the core's own, and alike in all of the element's crystals."]}, "run_times": {"this_property": ["HSE06 single point (24 atoms, 18 k-points): 1.9 min on 16 vCPUs (Intel Xeon).", "r²SCAN DFPT permittivity and Born charges with their ground state (24 atoms, 36 k-points): 2.4 min on 16 vCPUs (AMD EPYC).", "pydefect, image-charge correction: 2 s on 4 vCPUs (Intel Xeon).", "HSE06 ΔSCF core-level binding energy from a ground state and a spin-polarised core-hole run (48 atoms, 9 k-points): 9.3 min on 16 vCPUs (AMD EPYC).", "r²SCAN single point (24 atoms, 18 k-points): 6 s on 4 vCPUs (AMD EPYC).", "r²SCAN ΔSCF core-level binding energy from a ground state and a spin-polarised core-hole run (48 atoms, 9 k-points): 41 s on 16 vCPUs (Intel Xeon).", "Together these used 3.8 vCPU-hours."]}}